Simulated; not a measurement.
{"formula": "Sr2Cu2In3", "space_group": "C2/m", "property": "optical response and colour of a metal", "method": {"name": "r²SCAN", "program": "dft", "known_error": "In our tests on 21 metals, its reflectance near 633 nm missed the measured one by 4 percentage points in the median, but by 19 to 28 in copper, TiN and AuAl₂, and in an earlier test by 38 in VN."}, "notes": ["The spectrum is that of independent particles, without local fields or spin–orbit coupling. The free electrons' damping isn't calculated, but taken as 0.1 eV. The transitions between bands are smeared by 0.1 eV, and their lifetimes, which would smooth peaks and dips, are left out.", "A reflectance is a flat surface's at normal incidence, and the colour is that of its mirror reflection in daylight. They and ε are means over polarisations. The film is free-standing and has that mean ε, and the sunlight is AM1.5G. The sphere is far smaller than the wavelength, and a value for a range is a mean over photon energy.", "r²SCAN puts the filled d bands of Cu too high, so any transitions from them begin too low, in a true metal by some tenths of an eV.", "The lowest plasmon is taken as the first energy at which ε₁ rises through zero with an ε₂ under 2, or under 5 if that zero is sharp. The strongest peak of energy loss can lie far higher. Over 8 eV ε₁ often grazes zero, so the plasmon can be many eV wide, and another zero could have counted. Its energy hasn't been tested against measurement."], "structure": {"cell": {"a": 11.529, "b": 4.441, "c": 7.919, "beta": 120.95}, "sites": [["Sr", "4i", 0.3646, 0, 0.2273], ["Cu", "4i", 0.3704, 0, 0.8034], ["In", "2a", 0, 0, 0], ["In", "4i", 0.1442, 0, 0.4449]], "relaxed_in": "r²SCAN", "starting_structure": "a calculated one from the Alexandria database"}, "values": {"unscreened_plasma_energy_of_free_electrons_eV": 4.34, "least_unscreened_plasma_energy_over_polarisations_eV": 3.49, "polarisation_of_plasmon_and_onset": "in the direction in which the crystal conducts best", "lowest_plasmon_eV": 10.61, "interband_onset_eV": null, "reflectance_percent": {"450 nm": 53, "550 nm": 60, "633 nm": 67, "650 nm": 68}, "permittivity_at_633_nm": {"ε1": -12, "ε2": 17}, "interband_ε2": {"0.5 eV": 60, "0.75 eV": 37, "1 eV": 30, "1.25 eV": 26, "1.5 eV": 28, "2 eV": 16, "3 eV": 10, "5 eV": 4.3}, "plasmonic_quality_−ε1/ε2_at_633_nm": 0.71, "colour_CIELAB": {"L*": 82, "a*": 4, "b*": 8, "C*": 8}, "sunlight_absorbed_by_an_opaque_piece_percent": 37, "daylight_through_a_10_nm_film_percent": 32, "width_of_hyperbolic_range_eV": 0.0, "absorption_of_a_small_sphere_in_water_um2_per_um3": {"400 to 700 nm": 20, "700 to 1350 nm": 4.7}, "mean_interband_ε2_from_800_to_2500_nm": 33}, "ground_state": {"method": "r²SCAN", "program": "dft", "energy_above_hull_meV_per_atom": 115, "magnetic_order": "none"}, "notes_on_the_results": {"notes": ["The free electrons' plasma energy is 4.34 eV (4.9 at 55° from c, 4.5 along b and 3.5 at 24° from a). The plasmon is given for light polarised in the direction in which the crystal conducts best. With the transitions between bands, the lowest plasmon lies at 10.61 eV, where that polarisation's ε₁ rises through zero and ε₂, with the free electrons' part, is 0.53.", "For light polarised in the direction in which the crystal conducts best, the ε₂ of the transitions between bands is already over 1 at 0.3 eV, the lowest energy that is looked at, so no onset is given. A clear window, in which it stays under 1 just above the plasmon, is looked for only where the plasmon lies under 5 eV.", "At 633 nm, by axis, ε is −18 + 18i at 48° from c, −11 + 17i along b and −7.4 + 17i at 17° from a. Depending on the polarisation, the reflectance runs from 61 to 75%, a contrast of 13 points by the unrounded values.", "The absorption of a small sphere of it in water has no strong, clear peak between 0.5 and 5 eV, but rises to 128 μm² per μm³ by 5 eV. The sphere's plasmon needs ε₁ near −3.5 and a small ε₂.", "From 0.92 eV to 1.62 eV, ε₁ is negative for one polarisation and positive for another, and that is the widest of several such stretches. But to count as hyperbolic it has to be larger in size than ε₂ in both, and no such range is 0.05 eV wide. Within that stretch it comes nearest at 1.32 eV, where ε is −20 + 31i at 57° from c and 11 + 20i at 26° from a."]}, "run_times": {"this_property": ["r²SCAN single point with independent-particle optics (7 atoms, 400 k-points, 200-point k-mesh for the optics, 109 bands, k·p interpolation between the k-points): 2.1 min on 4 vCPUs (AMD EPYC)."]}}